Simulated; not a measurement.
{"formula": "Hf9Mo4As", "space_group": "P6_3/mmc", "property": "orbital make-up of the electronic states", "method": {"name": "r²SCAN, with Löwdin's projections of the states", "program": "our DFT code", "known_error": "In our tests on 61 crystals, our DFT code and VASP agreed within 0.05 eV on a centre and 1 point on a share nine times in ten, but another choice of orbitals often changes a share by 10 to 60% of itself, and typically moves a centre by 0.1 eV, or by 0.3 for an early metal's d and 0.7 for a metal's p."}, "notes": ["Our DFT code projects the states on free atoms' orbitals, made orthogonal by Löwdin's method, and our own script averages over energy, so counts and shares are approximate.", "A shell's centre is the mean energy of the middle 80% of its filled states, over all its element's atoms, and its marks are the means around their 10% and 90% points. Its count includes its share of the bonds, so a formally empty shell has one too.", "Energies are from the Fermi level, and states are counted down to −17 eV. A shell may have gaps between its marks, so its centre is a mean and needn't be a level. Weight in a distant band can pull a mark far out, and the centre too.", "Densities of states are of both spins, and are converged to about 5%, except beside narrow peaks and in dips. Those at the Fermi level are averaged over about 0.1 eV, so beside a steep edge they take in its tail.", "The rest of the states lies in shells that aren't named, such as most elements' outer s, or in no orbital, as between the atoms. Most metals' empty p shells aren't projected on, so their neighbours' counts and shares take in part of that weight.", "These states are calculated without spin–orbit coupling, which would split Hf 5d."], "values": {"filled_shells": {"Hf 5d": {"electrons_per_atom": 3.0, "centre_eV": -1.85, "lower_mark_eV": -4.2, "upper_mark_eV": -0.5}, "Mo 4d": {"electrons_per_atom": 5.3, "centre_eV": -2.18, "lower_mark_eV": -3.8, "upper_mark_eV": -0.7}, "As 4s": {"electrons_per_atom": 1.5, "centre_eV": -12.44, "lower_mark_eV": -12.6, "upper_mark_eV": -8.6}, "As 4p": {"electrons_per_atom": 3.8, "centre_eV": -4.43, "lower_mark_eV": -5.9, "upper_mark_eV": -2.0}}, "states_at_the_fermi_level_per_eV_per_atom": 0.53, "mean_states_per_eV_per_atom_in_ranges_from_the_fermi_level": {"−1.5 to 0 eV": 0.97, "−0.3 to 0 eV": 0.56, "0 to 0.3 eV": 0.67, "0 to 1.5 eV": 0.98}, "shares_at_the_fermi_level_percent": {"Hf 5d": 60, "Mo 4d": 28, "As 4p": 1, "the rest": 11}, "states_at_the_fermi_level_per_eV_per_atom_of_its_element": {"Hf 5d": 0.49, "Mo 4d": 0.51, "As 4s": 0.009, "As 4p": 0.056}}, "structure": {"cell": {"a": 8.673, "c": 8.631}, "sites": [["Hf", "6h", 0.5405, 0.081, 0.25], ["Hf", "12k", 0.1958, 0.3916, 0.0444], ["Mo", "2a", 0, 0, 0], ["Mo", "6h", 0.8905, 0.781, 0.25], ["As", "2c", "1/3", "2/3", 0.25]], "relaxed_in": "r²SCAN", "starting_structure": "a calculated one from the Materials Project"}, "ground_state": {"method": "r²SCAN", "program": "our DFT code", "energy_above_hull_meV_per_atom": 0, "magnetic_order": "none"}, "notes_on_the_results": {"notes": ["Within 1.5 eV of the Fermi level the density of states, per eV and atom and averaged over about 0.1 eV, is highest (1.64) at the lower end of that range. Within 1.5 eV of the Fermi level it is lowest (0.52) at −0.05 eV."]}, "run_times": {"this_property": ["Our DFT code, r²SCAN single point with density of states (28 atoms, 100 k-points, 648-point k-mesh for the density of states): 4.1 min on 16 vCPUs (AMD EPYC)."]}}